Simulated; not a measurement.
{"formula": "TiSnO4", "space_group": "Cm", "property": "quasiparticle band gap", "method": {"name": "G₀W₀ from r²SCAN with the DFT code's correction for the incomplete basis, without phonons or spin–orbit coupling, but for the values that name the coupling", "program": "The DFT code, with the basis correction from", "known_error": "In our tests on 28 compounds of Ti, V or Cr, G₀W₀ from r²SCAN with the basis correction and the self-energy's diagonal alone missed 9 measured band gaps by 0.3 eV on average (by 6% in the median) and by 0.9 at worst, and was too wide in 7 and too narrow in 2. It lay from 0.27 eV below to 2.61 eV above the 19 measured optical gaps, which excitons can lower, and differed from them by 32% in the median. Spin–orbit coupling was included in 24 of those tests."}, "notes": ["For the gap with spin–orbit coupling, each band edge is moved as the coupling moves it in r²SCAN.", "Excitons absorb light below this gap: by some tens of meV in a covalent semiconductor, by up to several tenths of an eV in an oxide, and by 1 to 4 eV where molecular ions or separate groups, such as NO₂⁻ or VO₄³⁻, hold them."], "values": {"band_gap_eV": 3.79, "gap_type": "direct", "valence_top_at": "Γ", "conduction_bottom_at": "Γ", "least_direct_gap_eV": 3.79, "numerical_error_eV": 0.25, "quasiparticle_weight_at_valence_top": 0.74, "quasiparticle_weight_at_conduction_bottom": 0.75, "gap_between_the_same_states_in_r²SCAN_eV": 2.43, "gap_between_the_same_states_with_bare_exchange_eV": 15.1, "band_gap_with_spin_orbit_eV": 3.79, "least_direct_gap_with_spin_orbit_eV": 3.79}, "structure": {"cell": {"a": 9.078, "b": 6.603, "c": 7.346, "beta": 112.33}, "sites": [["Ti", "2a", 0, 0, 0], ["Ti", "2a", 0.02, 0, 0.5073], ["Ti", "2a", 0.3414, 0, 0.8175], ["Sn", "2a", 0.343, 0, 0.317], ["Sn", "2a", 0.6761, 0, 0.1499], ["Sn", "2a", 0.6811, 0, 0.6532], ["O", "2a", 0.1153, 0, 0.7772], ["O", "2a", 0.2446, 0, 0.5303], ["O", "2a", 0.4383, 0, 0.1052], ["O", "2a", 0.5667, 0, 0.8463], ["O", "2a", 0.7909, 0, 0.4534], ["O", "2a", 0.9136, 0, 0.1893], ["O", "4b", 0.0144, 0.297, 0.4802], ["O", "4b", 0.1692, 0.1922, 0.1442], ["O", "4b", 0.351, 0.3019, 0.829]], "relaxed_in": "r²SCAN", "starting_structure": "a calculated one from the Materials Project"}, "ground_state": {"method": "r²SCAN", "program": "dft", "energy_above_hull_meV_per_atom": 34, "band_gap_eV": 2.43, "band_gap_with_spin_orbit_eV": 2.43, "magnetic_order": "none"}, "notes_on_the_results": {"notes": ["On 32 k-points, with the screening and the empty bands cut off at 100 eV, G₀W₀'s gap is an unconverged 3.77 eV between the final edge states. Extrapolating the mesh, from 15 and 32 points, changes that by 0.00 eV. The DFT code's own correction for the incomplete basis, taken from two further runs on that finer mesh, one without it and one with it and with the program's own choice of bands and screening cutoff, changes it by +0.02 eV. The numerical error is about ±0.25 eV, mostly from the basis. The basis's share of that error isn't measured for this crystal, but is taken as 40% of the correction, and at least 0.25 eV.", "The compact d levels of Ti converge very slowly with the basis in GW, so where they form a band edge, the gap rests on the DFT code's correction for that basis, and may be off by a few tenths of an eV. Its accuracy isn't established for Ti, where the error may be larger.", "Spin–orbit coupling changes r²SCAN's gap by under 0.02 eV.", "As is usual, this G₀W₀ takes only the self-energy's diagonal, and linearises the quasiparticle equation. The weights Z are from the runs without the basis correction.", "The DFT code gives the quasiparticle levels and their correction for the basis, and our own scripts extrapolate them in k-points and interpolate them onto a denser mesh of k-points.", "The remaining notes are on the crystal's structure and ground state.", "Another structure of this formula, one from the Materials Project in space group Cmmm, lies 9 meV per atom below the crystal."]}, "run_times": {"this_property": ["G₀W₀@r²SCAN quasiparticle energies with their ground state (18 atoms, 15 k-points, 537 bands, 100 eV screening cutoff): 50 s on 4 vCPUs (AMD EPYC).", "G₀W₀@r²SCAN quasiparticle energies with their ground state (18 atoms, 32 k-points, 537 bands, 100 eV screening cutoff): 44 s on 16 vCPUs (AMD EPYC).", "r²SCAN single point with band energies (18 atoms, 48 k-points, bands at 11 k-points): 13 s on 4 vCPUs (AMD EPYC).", "G₀W₀@r²SCAN quasiparticle energies without the basis correction, with their ground state (18 atoms, 32 k-points, 537 bands, 100 eV screening cutoff): 1.9 min on 4 vCPUs (Intel Xeon).", "G₀W₀@r²SCAN quasiparticle energies with the basis correction, with their ground state (18 atoms, 32 k-points, 383 bands, 100 eV screening cutoff): 2.2 min on 4 vCPUs (Intel Xeon).", "r²SCAN+SOC single point with band energies (18 atoms, 48 k-points, with a search for the band edges over many further k-points): 17 s on 16 vCPUs (AMD EPYC).", "Together these used 37 vCPU-minutes."]}}